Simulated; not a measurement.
{"formula": "Zr2Te3", "space_group": "R-3", "property": "surface energy and work function", "of": {"face": "(2 -1 -1 3)", "terminations": ["Zr, with 2 Te at 1.29 Å beneath it as cut", "2 Te, with Zr3Te2 at 0.26 Å beneath it as cut"]}, "method": {"name": "r²SCAN+rVV10 on a slab", "program": "dft", "known_error": "In our r²SCAN tests, work functions were 0.2 eV too low on average and up to 0.7 (37 faces of 16 crystals), and five elements' mean surface energies within 21% of measurement; compounds' are untested."}, "notes": ["The surface stress is rough: in our test on one face of a metal, it went from 0.8 to 1.9 N/m with the mesh and the thickness.", "The cut breaks 9.8 Zr–Te (2.90 to 2.95 Å) and 1.1 Zr–Zr (3.24 Å) bonds per nm², for the two new faces together.", "The slab's two sides differ, so its energy and stress are their means, and any pair of numbers is in the order of the terminations.", "The slab is bare and stoichiometric. A learned potential (PET-OMat) chose its cut and starting positions, from which r²SCAN+rVV10 relaxed it, with its middle held. A reconstruction may have been missed, and no other thickness was tried.", "The values leave out spin–orbit coupling."], "caution": "Some of these results are doubtful; see the notes after them.", "values": {"mean_surface_energy_J_per_m2": 0.67, "work_function_eV": [4.17, 4.44], "mean_tensile_surface_stress_averaged_over_directions_N_per_m": 0.2, "outer_atoms_move_out_from_slab_middle_A": [{"Zr": -2.04}, {"Te": 0.14}]}, "structure": {"cell": {"a": 6.984, "c": 20.132}, "sites": [["Zr", "3a", 0, 0, 0], ["Zr", "3b", 0, 0, 0.5], ["Zr", "6c", 0, 0, 0.1608], ["Te", "18f", 0.0024, 0.3486, 0.9214]], "relaxed_in": "r²SCAN+rVV10", "starting_structure": "a calculated one from the Materials Project", "slab": {"atoms": 40, "thickness_A": 12.4, "surface_cell": {"a": 7.83, "b": 12.1, "gamma": 75.1}}}, "ground_state": {"method": "r²SCAN+rVV10", "program": "dft", "energy_above_hull_meV_per_atom": 2, "magnetic_order": "none"}, "notes_on_the_results": {"notes": ["Relaxing forms new Zr–Te bonds of 2.73 Å in place of severed ones.", "It moves Zr atoms by up to 2.1 Å, so the values are of a face that has rearranged, and may no longer end as it was cut.", "Another cut of this face gives 0.76 J/m², as the mean of its two sides."]}, "run_times": {"this_property": ["The learned potential PET-OMat, first guess at the structure, which DFT may not use (10 atoms): 8 s on 4 vCPUs (AMD EPYC).", "The learned potential PET-OMat, screening and relaxations of candidate slabs, 3 runs (at most 112 atoms): from 52 s (1 face) to 7.0 min (13 faces) on 16 vCPUs (AMD EPYC), summing to 10 min.", "r²SCAN+rVV10 relaxation in a fixed cell, 2 runs (40 atoms, 15 k-points, cell with vacuum): 80 s (6 steps) and 2.7 min (7 steps) on 16 vCPUs (AMD EPYC).", "r²SCAN+rVV10 single point, 2 runs (40 atoms, 35 k-points, cell with vacuum): 2.4 to 3.0 min each on 16 vCPUs.", "r²SCAN+rVV10 single point (10 atoms, 735 k-points): 2.9 min on 4 vCPUs (Intel Xeon Platinum 8488C).", "r²SCAN+rVV10 single point (20 atoms, 400 k-points): 5 s on one H100 GPU.", "r²SCAN+rVV10 relaxation in a fixed cell, 3 runs (cell with vacuum): from 24 s (20 atoms, 36 k-points, 6 steps) to 2.2 min (60 atoms, 12 k-points, 6 steps) on 16 vCPUs (AMD EPYC), summing to 3.8 min.", "r²SCAN+rVV10 single point, 5 runs: from 21 s (20 atoms, 64 k-points, cell with vacuum) to 1.9 min (60 atoms, 24 k-points, cell with vacuum) on 16 vCPUs (AMD EPYC), summing to 5.2 min.", "Together these used 7.8 vCPU-hours and 5 s of an H100.", "These runs were for 5 cuts of its faces together."]}}